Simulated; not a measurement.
{"formula": "KCuZrS3", "space_group": "Cmcm", "property": "point defect", "of": {"defect": "V on Zr's site"}, "method": {"name": "HSE06 supercell at one k-point, with the atoms held where r²SCAN left them after a search in PBEsol, and corrected for its size", "program": "VASP 6.6.1, with our DFT code for the band gap and the permittivities, and pydefect 0.10.1 for the correction", "known_error": "Twelve levels of V to Ni in five semiconductors, none an oxide or halide, lay 0.2 eV too near the valence band on average and up to 0.75."}, "notes": ["Charges from +1 to −3 were calculated, in a supercell of 60 atoms whose images lie 9.8 Å apart. There, at one mean-value k-point, away from Γ, VASP relaxed 29 defect structures with PBEsol, and then, with r²SCAN, the best at each charge that the defect held. A relaxation stops, often at its first step in the second functional, once it is predicted to gain under 4 meV more in the first or 8 meV in the second, and that gain is counted. One that runs out of steps may have up to 50 meV left. The size correction (after Kumagai and Oba) uses a static permittivity of 7 to 56 by axis.", "VASP then ran HSE06 on four of the defect's structures and on the perfect cell, with the atoms held. Those are the states that were stable in r²SCAN or might become so, with any other spin that lay lowest in PBEsol but that neither of the two could hold, and the hybrid hasn't tested any other charge. The valence-band top is the perfect cell's highest level, moved by r²SCAN's step from its k-point to the true top, and the gap of 1.5 eV is HSE06's by our DFT code.", "Where V has a partly filled d or f shell, its levels are less sure, since its structures and spins come from semilocal functionals, and a hybrid too can misplace such a shell.", "Only the nearest neighbours are listed, so longer bonds may be left out.", "The remaining notes are on the crystal's structure and ground state.", "r²SCAN puts Cu's and Ag's filled d levels too high, so such a compound's gap is typically 0.6 to 1.1 eV too narrow, and can close."], "structure": {"cell": {"a": 3.753, "b": 14.108, "c": 9.807}, "sites": [["K", "4c", 0, 0.2557, 0.25], ["Cu", "4c", 0, 0.5342, 0.25], ["Zr", "4a", 0, 0, 0], ["S", "4c", 0, 0.9368, 0.25], ["S", "8f", 0, 0.379, 0.5544]], "relaxed_in": "r²SCAN", "starting_structure": "a calculated one from the Materials Project"}, "values": {"host_band_gap_eV": 1.49, "stable_charges": [0, -1, -2], "transition_levels": [{"charges": "0/-1", "above_valence_band_eV": 0.17, "below_conduction_band_eV": 1.32}, {"charges": "-1/-2", "above_valence_band_eV": 1.12, "below_conduction_band_eV": 0.37}]}, "ground_state": {"method": "r²SCAN", "program": "our DFT code", "energy_above_hull_meV_per_atom": 0, "magnetic_order": "none"}, "notes_on_the_results": {"notes": ["As the Fermi level rises through the gap, the defect's charge goes from 0 to −1, then −2. (0/−1) lies 0.17 eV above the valence-band top and 1.32 eV below the conduction-band bottom. (−1/−2) lies 1.12 eV above the valence-band top and 0.37 eV below the conduction-band bottom. No positive state was found to be stable in the gap (though the crossing (+1/0) lies only 0.40 eV inside the valence band).", "Counting from the valence-band top, the study from r²SCAN's energies, in the same gap, has (+1/0) at 0.12 eV; (0/−1) at 0.61 eV; (−1/−2) at 1.21 eV.", "At a charge of 0, with one unpaired electron and 76% of the atoms' spin on one V, it has 5 S at 2.23 to 2.49 Å and 2 Cu at 2.86 Å, where Zr had 6 S at 2.60 Å and 4 Cu at 3.13 Å (of which 2 Cu are now 3.38 Å away and 1 S is now 2.92 Å away), and lies 0.3 Å off the site. At a charge of −1, with two unpaired electrons and 93% of the atoms' spin on one V, it has 6 S at 2.54 to 2.59 Å and 4 Cu at 3.12 to 3.15 Å, where Zr had 6 S at 2.60 Å and 4 Cu at 3.13 Å. At a charge of −2, with three unpaired electrons and 93% of the atoms' spin on one V, it has 6 S at 2.59 Å and 4 Cu at 3.17 Å, where Zr had 6 S at 2.60 Å and 4 Cu at 3.13 Å."]}, "run_times": {"this_property": ["Our DFT code, r²SCAN single point (12 atoms, 48 k-points): 14 s on 4 vCPUs (Intel Xeon Platinum 8375C).", "Our DFT code, HSE06 single point with band energies (12 atoms, 81 k-points, bands at 2 k-points): 2.0 min on 16 vCPUs (Intel Xeon).", "Our DFT code, r²SCAN single point with band energies (12 atoms, 80 k-points, bands at 4 k-points): 18 s on 4 vCPUs (Intel Xeon).", "Our DFT code, r²SCAN DFPT Γ-point phonons, permittivity and Born charges with their ground state (12 atoms, 120 k-points, 675-point k-mesh for the density and further k-points of its own for the field's response): 2.8 min on 16 vCPUs (AMD EPYC).", "pydefect, finite-size charge corrections, 30 runs: 2 to 5 s each on 4 vCPUs, summing to 88 s.", "Its runs, timed or not, include those on the perfect crystal, and the semilocal search for the defect's structures."]}}